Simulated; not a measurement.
{"material": "amorphous Si₀.₆Mg₀.₄O₁.₆ on GaN", "family": "amorphous insulators on GaN and silicon carbide", "design": {"channel": "GaN", "host": "Si", "guest": "Mg", "share": 0.4, "nitrogen": 0}, "what": "one periodic stack of amorphous Si₀.₆Mg₀.₄O₁.₆ and GaN(0001), with two interfaces", "formula": "Ga120Mg20H18N120O89Si30", "method": "Quenched from the melt with the learned potential PET-MAD, and partly relaxed in r²SCAN with the channel's inner planes held. The barriers use this stack's line-up, HSE06 edges for the channel, and dielectric-dependent PBE0 edges for the vibrating glass. The channel is two mirrored halves, whose backs are capped with hydrogen and face each other across a gap.", "check_against_measurements": {"summary": "Barriers for holes were compared with 18 photoemission values from three groups, mostly of simple oxides on GaN. A change of insulator within one group's values was 0.63 eV off, against 1.03 eV for predicting no change, but among the metal oxides alone it was hardly better than predicting no change. Barriers for electrons failed the same check (1.6 eV off, no better than no change), and oxynitrides, the interface's own dipole and the other properties are unchecked.", "properties": {"barrier for holes": {"bar": "missed, with an error in a change of 0.63 eV, where 0.5 was allowed and predicting no change gives 1.03", "least_change_taken_as_resolved": "0.65 eV"}}, "failed": {"barrier for electrons": "an error in a change of 1.63 eV, against a bar of 0.50 and 1.60 for predicting no change"}}, "known_limit": "Against 12 measured cases on GaN and SiC, ten of this method's conduction edges were within about 0.8 eV, as often high as low. MgO's was about 3 eV too low, and that of an oxide of Al and Ti 1.5 eV too high. So a change in the barrier for electrons between insulators was no better than predicting none.", "caveats": ["By our own rule, a cell is partly crystallised if its cations' strongest Bragg peak is over half a perfect crystal's. Glassy ones have 0.15 to 0.4 of it, and some lie between.", "The hybrid's gaps of these glasses can miss those of real films by about 2 eV either way. Silica's is 9.9 eV against a measured 8.9 (Afanas'ev and Stesmans, 2000), and MgO's barriers on GaN are 2.3 eV for holes and 0.1 for electrons, against a measured 1.2 and 2.8 (Supardan and colleagues, 2019)."], "against_photoemission": "This very pair wasn't compared. In the check's SiO₂ on GaN, the barrier for holes is within 0.1 eV of the median of 2 series of measurements (whose values span 1.2 eV). This design may miss by another amount.", "quench_ps": 13.8, "partly_crystallised": false, "strongest_bragg_peak_of_the_cations": 0.14, "barriers_ev": {"electrons": 3.228, "holes": 1.622}, "r2scan_gap_at_one_k_point_ev": 1.95, "largest_force_left_ev_angstrom": 0.044, "structure_from_learned_potential": {"lattice_angstrom": [[9.567, 5.524, 0.0], [-9.567, 5.524, 0.0], [0.0, 0.0, 47.171]], "sites_fractional": [["Ga", 0.0037, 0.5055, 0.5931], ["Ga", 0.179, 0.8448, 0.5979], ["Ga", 0.0064, 0.0058, 0.5943], ["Ga", 0.1737, 0.3371, 0.5954], ["Ga", 0.3371, 0.6706, 0.595], ["Ga", 0.3432, 0.1687, 0.5945], ["Ga", 0.5049, 0.5036, 0.5878], ["Ga", 0.6721, 0.8395, 0.5951], ["Ga", 0.5073, 0.0037, 0.5931], ["Ga", 0.6727, 0.3394, 0.5959], ["Ga", 0.8435, 0.6704, 0.5927], ["Ga", 0.8372, 0.1712, 0.5949], ["N", 0.1721, 0.6749, 0.5821], ["N", 0.3409, 0.0025, 0.5802], ["N", 0.1759, 0.1721, 0.5818], ["N", 0.3375, 0.5028, 0.5805], ["N", 0.5044, 0.8323, 0.5806], ["N", 0.5064, 0.3382, 0.5808], ["N", 0.6732, 0.6727, 0.5821], ["N", 0.838, 0.0043, 0.581], ["N", 0.6732, 0.1748, 0.5811], ["N", 0.8362, 0.5029, 0.5792], ["N", 0.0096, 0.8399, 0.5818], ["N", 0.0058, 0.3362, 0.5818], ["Ga", 0.1675, 0.6689, 0.5403], ["Ga", 0.3336, 0.9992, 0.5396], ["Ga", 0.1682, 0.1676, 0.5401], ["Ga", 0.332, 0.5002, 0.5389], ["Ga", 0.5003, 0.8329, 0.5396], ["Ga", 0.501, 0.332, 0.539], ["Ga", 0.6691, 0.6694, 0.539], ["Ga", 0.834, 0.0009, 0.5398], ["Ga", 0.6677, 0.1681, 0.5398], ["Ga", 0.8331, 0.4995, 0.539], ["Ga", 0.0028, 0.8349, 0.5401], ["Ga", 0.0002, 0.3333, 0.54], ["N", 0.0, 0.5, 0.5262], ["N", 0.1667, 0.8333, 0.5262], ["N", 0.0, 0.0, 0.5262], ["N", 0.1667, 0.3333, 0.5262], ["N", 0.3333, 0.6667, 0.5262], ["N", 0.3333, 0.1667, 0.5262], ["N", 0.5, 0.5, 0.5262], ["N", 0.6667, 0.8333, 0.5262], ["N", 0.5, 0.0, 0.5262], ["N", 0.6667, 0.3333, 0.5262], ["N", 0.8333, 0.6667, 0.5262], ["N", 0.8333, 0.1667, 0.5262], ["Ga", 0.0, 0.5, 0.4847], ["Ga", 0.1667, 0.8333, 0.4847], ["Ga", 0.0, 0.0, 0.4847], ["Ga", 0.1667, 0.3333, 0.4847], ["Ga", 0.3333, 0.6667, 0.4847], ["Ga", 0.3333, 0.1667, 0.4847], ["Ga", 0.5, 0.5, 0.4847], ["Ga", 0.6667, 0.8333, 0.4847], ["Ga", 0.5, 0.0, 0.4847], ["Ga", 0.6667, 0.3333, 0.4847], ["Ga", 0.8333, 0.6667, 0.4847], ["Ga", 0.8333, 0.1667, 0.4847], ["N", 0.1667, 0.6667, 0.4711], ["N", 0.3333, 1.0, 0.4711], ["N", 0.1667, 0.1667, 0.4711], ["N", 0.3333, 0.5, 0.4711], ["N", 0.5, 0.8333, 0.4711], ["N", 0.5, 0.3333, 0.4711], ["N", 0.6667, 0.6667, 0.4711], ["N", 0.8333, 1.0, 0.4711], ["N", 0.6667, 0.1667, 0.4711], ["N", 0.8333, 0.5, 0.4711], ["N", 0.0, 0.8333, 0.4711], ["N", 1.0, 0.3333, 0.4711], ["Ga", 0.1667, 0.6667, 0.4296], ["Ga", 0.3333, 1.0, 0.4296], ["Ga", 0.1667, 0.1667, 0.4296], ["Ga", 0.3333, 0.5, 0.4296], ["Ga", 0.5, 0.8333, 0.4296], ["Ga", 0.5, 0.3333, 0.4296], ["Ga", 0.6667, 0.6667, 0.4296], ["Ga", 0.8333, 1.0, 0.4296], ["Ga", 0.6667, 0.1667, 0.4296], ["Ga", 0.8333, 0.5, 0.4296], ["Ga", 0.0, 0.8333, 0.4296], ["Ga", 1.0, 0.3333, 0.4296], ["N", 0.0, 0.5, 0.4161], ["N", 0.1667, 0.8333, 0.4161], ["N", 0.0, 0.0, 0.4161], ["N", 0.1667, 0.3333, 0.4161], ["N", 0.3333, 0.6667, 0.4161], ["N", 0.3333, 0.1667, 0.4161], ["N", 0.5, 0.5, 0.4161], ["N", 0.6667, 0.8333, 0.4161], ["N", 0.5, 0.0, 0.4161], ["N", 0.6667, 0.3333, 0.4161], ["N", 0.8333, 0.6667, 0.4161], ["N", 0.8333, 0.1667, 0.4161], ["Ga", 0.0, 0.5, 0.3746], ["Ga", 0.1667, 0.8333, 0.3746], ["Ga", 0.0, 0.0, 0.3746], ["Ga", 0.1667, 0.3333, 0.3746], ["Ga", 0.3333, 0.6667, 0.3746], ["Ga", 0.3333, 0.1667, 0.3746], ["Ga", 0.5, 0.5, 0.3746], ["Ga", 0.6667, 0.8333, 0.3746], ["Ga", 0.5, 0.0, 0.3746], ["Ga", 0.6667, 0.3333, 0.3746], ["Ga", 0.8333, 0.6667, 0.3746], ["Ga", 0.8333, 0.1667, 0.3746], ["N", 0.1667, 0.6667, 0.361], ["N", 0.3333, 1.0, 0.361], ["N", 0.1667, 0.1667, 0.361], ["N", 0.3333, 0.5, 0.361], ["N", 0.5, 0.8333, 0.361], ["N", 0.5, 0.3333, 0.361], ["N", 0.6667, 0.6667, 0.361], ["N", 0.8333, 1.0, 0.361], ["N", 0.6667, 0.1667, 0.361], ["N", 0.8333, 0.5, 0.361], ["N", 0.0, 0.8333, 0.361], ["N", 1.0, 0.3333, 0.361], ["H", 0.3333, 1.0, 0.3394], ["H", 0.1667, 0.1667, 0.3394], ["H", 0.3333, 0.5, 0.3394], ["H", 0.5, 0.8333, 0.3394], ["H", 0.6667, 0.6667, 0.3394], ["H", 0.6667, 0.1667, 0.3394], ["H", 0.8333, 0.5, 0.3394], ["H", 0.0, 0.8333, 0.3394], ["H", 1.0, 0.3333, 0.3394], ["Ga", 0.9951, 0.4936, 0.0013], ["Ga", 0.1589, 0.824, 0.0013], ["Ga", 0.9971, 0.9959, 0.9998], ["Ga", 0.1633, 0.3299, 0.0012], ["Ga", 0.3301, 0.661, 0.0012], ["Ga", 0.3251, 0.1548, 0.9995], ["Ga", 0.495, 0.4957, 0.0011], ["Ga", 0.6662, 0.8269, 0.0012], ["Ga", 0.498, 0.9905, 0.9985], ["Ga", 0.6557, 0.3201, 0.9994], ["Ga", 0.8274, 0.6603, 0.9998], ["Ga", 0.8352, 0.1684, 0.9996], ["N", 0.1604, 0.6599, 0.0142], ["N", 0.3315, 0.991, 0.013], ["N", 0.1641, 0.1626, 0.0137], ["N", 0.3297, 0.4955, 0.0143], ["N", 0.5003, 0.8277, 0.0139], ["N", 0.4904, 0.3249, 0.013], ["N", 0.6644, 0.6612, 0.0147], ["N", 0.8315, 0.9987, 0.0125], ["N", 0.6632, 0.1569, 0.0131], ["N", 0.8259, 0.4926, 0.0127], ["N", 0.9921, 0.8262, 0.0141], ["N", 0.9964, 0.3301, 0.0151], ["Ga", 0.1658, 0.6658, 0.0554], ["Ga", 0.3339, 0.9991, 0.0547], ["Ga", 0.1668, 0.1663, 0.055], ["Ga", 0.333, 0.4996, 0.0554], ["Ga", 0.5004, 0.8332, 0.0551], ["Ga", 0.4986, 0.3321, 0.0547], ["Ga", 0.6669, 0.6662, 0.0556], ["Ga", 0.8335, 0.0004, 0.0546], ["Ga", 0.6664, 0.1651, 0.0546], ["Ga", 0.8322, 0.4992, 0.0546], ["Ga", 0.9985, 0.8323, 0.0552], ["Ga", 0.9994, 0.3328, 0.0557], ["N", 0.0, 0.5, 0.0686], ["N", 0.1667, 0.8333, 0.0686], ["N", 0.0, 0.0, 0.0686], ["N", 0.1667, 0.3333, 0.0686], ["N", 0.3333, 0.6667, 0.0686], ["N", 0.3333, 0.1667, 0.0686], ["N", 0.5, 0.5, 0.0686], ["N", 0.6667, 0.8333, 0.0686], ["N", 0.5, 0.0, 0.0686], ["N", 0.6667, 0.3333, 0.0686], ["N", 0.8333, 0.6667, 0.0686], ["N", 0.8333, 0.1667, 0.0686], ["Ga", 0.0, 0.5, 0.1101], ["Ga", 0.1667, 0.8333, 0.1101], ["Ga", 0.0, 0.0, 0.1101], ["Ga", 0.1667, 0.3333, 0.1101], ["Ga", 0.3333, 0.6667, 0.1101], ["Ga", 0.3333, 0.1667, 0.1101], ["Ga", 0.5, 0.5, 0.1101], ["Ga", 0.6667, 0.8333, 0.1101], ["Ga", 0.5, 0.0, 0.1101], ["Ga", 0.6667, 0.3333, 0.1101], ["Ga", 0.8333, 0.6667, 0.1101], ["Ga", 0.8333, 0.1667, 0.1101], ["N", 0.1667, 0.6667, 0.1237], ["N", 0.3333, 1.0, 0.1237], ["N", 0.1667, 0.1667, 0.1237], ["N", 0.3333, 0.5, 0.1237], ["N", 0.5, 0.8333, 0.1237], ["N", 0.5, 0.3333, 0.1237], ["N", 0.6667, 0.6667, 0.1237], ["N", 0.8333, 1.0, 0.1237], ["N", 0.6667, 0.1667, 0.1237], ["N", 0.8333, 0.5, 0.1237], ["N", 0.0, 0.8333, 0.1237], ["N", 1.0, 0.3333, 0.1237], ["Ga", 0.1667, 0.6667, 0.1652], ["Ga", 0.3333, 1.0, 0.1652], ["Ga", 0.1667, 0.1667, 0.1652], ["Ga", 0.3333, 0.5, 0.1652], ["Ga", 0.5, 0.8333, 0.1652], ["Ga", 0.5, 0.3333, 0.1652], ["Ga", 0.6667, 0.6667, 0.1652], ["Ga", 0.8333, 1.0, 0.1652], ["Ga", 0.6667, 0.1667, 0.1652], ["Ga", 0.8333, 0.5, 0.1652], ["Ga", 0.0, 0.8333, 0.1652], ["Ga", 1.0, 0.3333, 0.1652], ["N", 0.0, 0.5, 0.1787], ["N", 0.1667, 0.8333, 0.1787], ["N", 0.0, 0.0, 0.1787], ["N", 0.1667, 0.3333, 0.1787], ["N", 0.3333, 0.6667, 0.1787], ["N", 0.3333, 0.1667, 0.1787], ["N", 0.5, 0.5, 0.1787], ["N", 0.6667, 0.8333, 0.1787], ["N", 0.5, 0.0, 0.1787], ["N", 0.6667, 0.3333, 0.1787], ["N", 0.8333, 0.6667, 0.1787], ["N", 0.8333, 0.1667, 0.1787], ["Ga", 0.0, 0.5, 0.2202], ["Ga", 0.1667, 0.8333, 0.2202], ["Ga", 0.0, 0.0, 0.2202], ["Ga", 0.1667, 0.3333, 0.2202], ["Ga", 0.3333, 0.6667, 0.2202], ["Ga", 0.3333, 0.1667, 0.2202], ["Ga", 0.5, 0.5, 0.2202], ["Ga", 0.6667, 0.8333, 0.2202], ["Ga", 0.5, 0.0, 0.2202], ["Ga", 0.6667, 0.3333, 0.2202], ["Ga", 0.8333, 0.6667, 0.2202], ["Ga", 0.8333, 0.1667, 0.2202], ["N", 0.1667, 0.6667, 0.2338], ["N", 0.3333, 1.0, 0.2338], ["N", 0.1667, 0.1667, 0.2338], ["N", 0.3333, 0.5, 0.2338], ["N", 0.5, 0.8333, 0.2338], ["N", 0.5, 0.3333, 0.2338], ["N", 0.6667, 0.6667, 0.2338], ["N", 0.8333, 1.0, 0.2338], ["N", 0.6667, 0.1667, 0.2338], ["N", 0.8333, 0.5, 0.2338], ["N", 0.0, 0.8333, 0.2338], ["N", 1.0, 0.3333, 0.2338], ["H", 0.3333, 1.0, 0.2554], ["H", 0.1667, 0.1667, 0.2554], ["H", 0.3333, 0.5, 0.2554], ["H", 0.5, 0.8333, 0.2554], ["H", 0.6667, 0.6667, 0.2554], ["H", 0.6667, 0.1667, 0.2554], ["H", 0.8333, 0.5, 0.2554], ["H", 0.0, 0.8333, 0.2554], ["H", 1.0, 0.3333, 0.2554], ["Si", 0.847, 0.4692, 0.8799], ["Mg", 0.9586, 0.0898, 0.7283], ["O", 0.4621, 0.1871, 0.8438], ["Si", 0.2578, 0.5083, 0.6531], ["O", 0.5509, 0.6464, 0.7187], ["O", 0.5032, 0.96, 0.7248], ["Mg", 0.4946, 0.8135, 0.8389], ["Si", 0.311, 0.0999, 0.7728], ["O", 0.7688, 0.9016, 0.7361], ["O", 0.5105, 0.534, 0.9629], ["O", 0.9432, 0.3808, 0.7133], ["O", 0.4121, 0.6484, 0.8141], ["O", 0.848, 0.6589, 0.6318], ["Si", 0.6554, 0.7404, 0.7438], ["Si", 0.7286, 0.1349, 0.8773], ["O", 0.1251, 0.9403, 0.9157], ["Mg", 0.6705, 0.4238, 0.6971], ["Si", 0.1433, 0.9704, 0.9495], ["O", 0.352, 0.1763, 0.9018], ["O", 0.5075, 0.959, 0.959], ["O", 0.4658, 0.3754, 0.7032], ["Mg", 0.4708, 0.2326, 0.9354], ["Si", 0.5054, 0.5315, 0.6931], ["O", 0.7938, 0.1764, 0.7464], ["O", 0.3177, 0.6844, 0.9639], ["O", 0.8394, 0.3927, 0.7934], ["O", 0.3535, 0.503, 0.7669], ["O", 0.9416, 0.5054, 0.8521], ["O", 0.9797, 0.4713, 0.961], ["O", 0.6186, 0.6431, 0.9135], ["O", 0.5624, 0.7673, 0.7673], ["O", 0.9196, 0.538, 0.9101], ["O", 0.3289, 0.6427, 0.6327], ["O", 0.5489, 0.9911, 0.6296], ["Mg", 0.092, 0.6709, 0.9317], ["O", 0.2841, 0.9479, 0.7645], ["Mg", 0.2709, 0.2154, 0.7107], ["O", 0.3789, 0.5205, 0.6742], ["O", 0.9267, 0.7497, 0.7269], ["O", 0.3278, 0.5416, 0.9107], ["Si", 0.067, 0.4854, 0.8396], ["O", 0.6683, 0.217, 0.7005], ["Mg", 0.7818, 0.754, 0.6579], ["O", 0.7005, 0.8645, 0.6356], ["Si", 0.8951, 0.732, 0.7602], ["O", 0.5165, 0.8011, 0.9226], ["O", 0.7241, 0.6519, 0.7601], ["Si", 0.0089, 0.3416, 0.9493], ["Mg", 0.2576, 0.8161, 0.7971], ["O", 0.1246, 0.822, 0.9625], ["O", 0.8624, 0.5249, 0.678], ["O", 0.1394, 0.3221, 0.7277], ["O", 0.22, 0.8955, 0.6359], ["O", 0.7849, 0.6321, 0.9591], ["Si", 0.2229, 0.0329, 0.8891], ["O", 0.5995, 0.4431, 0.8128], ["O", 0.024, 0.1469, 0.7716], ["Mg", 0.9949, 0.2843, 0.6597], ["Mg", 0.674, 0.4, 0.7785], ["Mg", 0.9042, 0.246, 0.7873], ["O", 0.8265, 0.112, 0.8528], ["O", 0.9517, 0.0307, 0.821], ["Mg", 0.3236, 0.2774, 0.8691], ["O", 0.1431, 0.347, 0.9636], ["O", 0.2795, 0.7997, 0.9205], ["Si", 0.6168, 0.5036, 0.893], ["Si", 0.554, 0.0468, 0.6957], ["O", 0.051, 0.3871, 0.9162], ["Si", 0.0498, 0.0381, 0.6651], ["Mg", 0.0652, 0.6041, 0.6902], ["Si", 0.6817, 0.0003, 0.6451], ["O", 0.6127, 0.4075, 0.918], ["O", 0.6974, 0.3804, 0.6338], ["O", 0.9511, 0.8725, 0.7784], ["Mg", 0.224, 0.3137, 0.7656], ["O", 0.7615, 0.2968, 0.8802], ["Si", 0.7862, 0.0016, 0.8249], ["O", 0.6325, 0.2913, 0.962], ["Mg", 0.7795, 0.4516, 0.9418], ["Si", 0.4011, 0.6511, 0.78], ["Si", 0.1825, 0.4445, 0.8936], ["Si", 0.4272, 0.0276, 0.8513], ["Si", 0.7843, 0.2905, 0.7269], ["O", 0.3099, 0.208, 0.7504], ["O", 0.2182, 0.0908, 0.6707], ["O", 0.0033, 0.1357, 0.6818], ["O", 0.6929, 0.8149, 0.9611], ["Si", 0.4644, 0.2924, 0.8186], ["O", 0.5689, 0.038, 0.8646], ["O", 0.9739, 0.5045, 0.6309], ["O", 0.4917, 0.6986, 0.8692], ["O", 0.426, 0.0405, 0.6771], ["O", 0.0347, 0.3391, 0.8256], ["Si", 0.3198, 0.0409, 0.6528], ["O", 0.1726, 0.5366, 0.8669], ["O", 0.6798, 0.8463, 0.8313], ["Mg", 0.2969, 0.8124, 0.7339], ["O", 0.0967, 0.0216, 0.7212], ["O", 0.7513, 0.5424, 0.8737], ["Si", 0.3943, 0.8113, 0.9417], ["O", 0.1467, 0.0768, 0.8658], ["O", 0.6486, 0.5835, 0.6756], ["O", 0.4008, 0.1676, 0.6306], ["O", 0.8656, 0.1928, 0.9594], ["O", 0.0489, 0.4406, 0.7649], ["O", 0.1235, 0.4811, 0.671], ["O", 0.0092, 0.0184, 0.6325], ["O", 0.0207, 0.9939, 0.9617], ["Si", 0.0282, 0.0284, 0.7915], ["O", 0.3427, 0.3263, 0.8265], ["Si", 0.8431, 0.5142, 0.6441], ["Mg", 0.4892, 0.5465, 0.8349], ["O", 0.9652, 0.8747, 0.6781], ["O", 0.8248, 0.1487, 0.6352], ["Si", 0.0969, 0.4423, 0.7308], ["O", 0.2945, 0.9543, 0.8723], ["O", 0.6518, 0.9963, 0.6786], ["O", 0.3948, 0.917, 0.8259], ["O", 0.7485, 0.0611, 0.7971], ["O", 0.1739, 0.3123, 0.8791], ["O", 0.7513, 0.0788, 0.9059], ["Si", 0.0508, 0.8708, 0.708], ["Mg", 0.655, 0.9807, 0.7577], ["Mg", 0.6979, 0.9909, 0.9405], ["O", 0.4616, 0.2028, 0.7896], ["O", 0.9709, 0.6488, 0.7727], ["O", 0.3195, 0.7317, 0.7704], ["O", 0.1889, 0.0696, 0.797], ["O", 0.4883, 0.4617, 0.8729], ["O", 0.2975, 0.1048, 0.9601], ["Mg", 0.0457, 0.1771, 0.8524], ["O", 0.7305, 0.3935, 0.7385], ["O", 0.1826, 0.3579, 0.6344], ["Si", 0.4789, 0.6703, 0.9015], ["Si", 0.654, 0.657, 0.9502], ["Si", 0.9888, 0.5215, 0.7855], ["O", 0.1581, 0.8157, 0.7021], ["O", 0.1053, 0.5974, 0.8114], ["O", 0.1837, 0.6024, 0.7219]]}, "structure_after_r2scan": {"lattice_angstrom": [[9.567, 5.524, 0.0], [-9.567, 5.524, 0.0], [0.0, 0.0, 47.171]], "sites_fractional": [["Ga", 0.0006, 0.5041, 0.5936], ["Ga", 0.1776, 0.8463, 0.5983], ["Ga", 0.0051, 0.0069, 0.5945], ["Ga", 0.1724, 0.3384, 0.5957], ["Ga", 0.3363, 0.6716, 0.5951], ["Ga", 0.3413, 0.1693, 0.5946], ["Ga", 0.5035, 0.5036, 0.588], ["Ga", 0.6705, 0.8403, 0.5955], ["Ga", 0.5057, 0.0042, 0.5932], ["Ga", 0.6702, 0.3397, 0.5959], ["Ga", 0.8424, 0.6712, 0.593], ["Ga", 0.8353, 0.1711, 0.5952], ["N", 0.1695, 0.6746, 0.5826], ["N", 0.3396, 0.003, 0.5803], ["N", 0.1746, 0.1733, 0.5819], ["N", 0.3364, 0.5036, 0.5806], ["N", 0.5035, 0.8332, 0.5806], ["N", 0.5046, 0.338, 0.5805], ["N", 0.6722, 0.6735, 0.5822], ["N", 0.8365, 0.0046, 0.5811], ["N", 0.6721, 0.1755, 0.5811], ["N", 0.8347, 0.5036, 0.5793], ["N", 0.0086, 0.841, 0.582], ["N", 0.0042, 0.336, 0.5819], ["Ga", 0.167, 0.6689, 0.5407], ["Ga", 0.3335, 0.9993, 0.5397], ["Ga", 0.168, 0.1679, 0.5403], ["Ga", 0.3318, 0.5002, 0.5391], ["Ga", 0.5003, 0.833, 0.5398], ["Ga", 0.5008, 0.332, 0.5391], ["Ga", 0.6691, 0.6696, 0.5393], ["Ga", 0.8339, 0.001, 0.5399], ["Ga", 0.6677, 0.1683, 0.54], ["Ga", 0.833, 0.4996, 0.5391], ["Ga", 0.0028, 0.8351, 0.5404], ["Ga", 0.0, 0.3332, 0.5402], ["N", 0.0, 0.5, 0.5262], ["N", 0.1667, 0.8333, 0.5262], ["N", 0.0, 0.0, 0.5262], ["N", 0.1667, 0.3333, 0.5262], ["N", 0.3333, 0.6667, 0.5262], ["N", 0.3333, 0.1667, 0.5262], ["N", 0.5, 0.5, 0.5262], ["N", 0.6667, 0.8333, 0.5262], ["N", 0.5, 0.0, 0.5262], ["N", 0.6667, 0.3333, 0.5262], ["N", 0.8333, 0.6667, 0.5262], ["N", 0.8333, 0.1667, 0.5262], ["Ga", 0.0, 0.5, 0.4847], ["Ga", 0.1667, 0.8333, 0.4847], ["Ga", 0.0, 0.0, 0.4847], ["Ga", 0.1667, 0.3333, 0.4847], ["Ga", 0.3333, 0.6667, 0.4847], ["Ga", 0.3333, 0.1667, 0.4847], ["Ga", 0.5, 0.5, 0.4847], ["Ga", 0.6667, 0.8333, 0.4847], ["Ga", 0.5, 0.0, 0.4847], ["Ga", 0.6667, 0.3333, 0.4847], ["Ga", 0.8333, 0.6667, 0.4847], ["Ga", 0.8333, 0.1667, 0.4847], ["N", 0.1667, 0.6667, 0.4711], ["N", 0.3333, 1.0, 0.4711], ["N", 0.1667, 0.1667, 0.4711], ["N", 0.3333, 0.5, 0.4711], ["N", 0.5, 0.8333, 0.4711], ["N", 0.5, 0.3333, 0.4711], ["N", 0.6667, 0.6667, 0.4711], ["N", 0.8333, 1.0, 0.4711], ["N", 0.6667, 0.1667, 0.4711], ["N", 0.8333, 0.5, 0.4711], ["N", 0.0, 0.8333, 0.4711], ["N", 1.0, 0.3333, 0.4711], ["Ga", 0.1667, 0.6667, 0.4296], ["Ga", 0.3333, 1.0, 0.4296], ["Ga", 0.1667, 0.1667, 0.4296], ["Ga", 0.3333, 0.5, 0.4296], ["Ga", 0.5, 0.8333, 0.4296], ["Ga", 0.5, 0.3333, 0.4296], ["Ga", 0.6667, 0.6667, 0.4296], ["Ga", 0.8333, 1.0, 0.4296], ["Ga", 0.6667, 0.1667, 0.4296], ["Ga", 0.8333, 0.5, 0.4296], ["Ga", 0.0, 0.8333, 0.4296], ["Ga", 1.0, 0.3333, 0.4296], ["N", 0.0, 0.5, 0.4161], ["N", 0.1667, 0.8333, 0.4161], ["N", 0.0, 0.0, 0.4161], ["N", 0.1667, 0.3333, 0.4161], ["N", 0.3333, 0.6667, 0.4161], ["N", 0.3333, 0.1667, 0.4161], ["N", 0.5, 0.5, 0.4161], ["N", 0.6667, 0.8333, 0.4161], ["N", 0.5, 0.0, 0.4161], ["N", 0.6667, 0.3333, 0.4161], ["N", 0.8333, 0.6667, 0.4161], ["N", 0.8333, 0.1667, 0.4161], ["Ga", 0.0, 0.5, 0.3746], ["Ga", 0.1667, 0.8333, 0.3746], ["Ga", 0.0, 0.0, 0.3746], ["Ga", 0.1667, 0.3333, 0.3746], ["Ga", 0.3333, 0.6667, 0.3746], ["Ga", 0.3333, 0.1667, 0.3746], ["Ga", 0.5, 0.5, 0.3746], ["Ga", 0.6667, 0.8333, 0.3746], ["Ga", 0.5, 0.0, 0.3746], ["Ga", 0.6667, 0.3333, 0.3746], ["Ga", 0.8333, 0.6667, 0.3746], ["Ga", 0.8333, 0.1667, 0.3746], ["N", 0.1667, 0.6667, 0.361], ["N", 0.3333, 1.0, 0.361], ["N", 0.1667, 0.1667, 0.361], ["N", 0.3333, 0.5, 0.361], ["N", 0.5, 0.8333, 0.361], ["N", 0.5, 0.3333, 0.361], ["N", 0.6667, 0.6667, 0.361], ["N", 0.8333, 1.0, 0.361], ["N", 0.6667, 0.1667, 0.361], ["N", 0.8333, 0.5, 0.361], ["N", 0.0, 0.8333, 0.361], ["N", 1.0, 0.3333, 0.361], ["H", 0.3333, 1.0, 0.3394], ["H", 0.1667, 0.1667, 0.3394], ["H", 0.3333, 0.5, 0.3394], ["H", 0.5, 0.8333, 0.3394], ["H", 0.6667, 0.6667, 0.3394], ["H", 0.6667, 0.1667, 0.3394], ["H", 0.8333, 0.5, 0.3394], ["H", 0.0, 0.8333, 0.3394], ["H", 1.0, 0.3333, 0.3394], ["Ga", 0.9927, 0.4925, 0.0009], ["Ga", 0.1587, 0.8248, 0.0008], ["Ga", 0.9963, 0.9978, 0.0], ["Ga", 0.1623, 0.3316, 0.0009], ["Ga", 0.3299, 0.6633, 0.0007], ["Ga", 0.3256, 0.157, 0.9998], ["Ga", 0.4944, 0.4968, 0.0012], ["Ga", 0.6652, 0.8276, 0.0012], ["Ga", 0.4994, 0.9929, 0.9986], ["Ga", 0.6562, 0.3222, 0.9993], ["Ga", 0.8268, 0.6616, 0.9998], ["Ga", 0.8345, 0.1683, 0.9996], ["N", 0.1593, 0.6601, 0.0138], ["N", 0.3313, 0.9923, 0.0128], ["N", 0.1639, 0.1643, 0.0137], ["N", 0.3292, 0.4975, 0.0141], ["N", 0.5, 0.8292, 0.014], ["N", 0.4905, 0.3264, 0.0131], ["N", 0.6641, 0.6623, 0.0148], ["N", 0.8307, 0.9988, 0.0128], ["N", 0.6638, 0.1592, 0.0132], ["N", 0.8254, 0.4946, 0.0129], ["N", 0.9924, 0.828, 0.0139], ["N", 0.9956, 0.3301, 0.0153], ["Ga", 0.1655, 0.6657, 0.055], ["Ga", 0.3338, 0.9991, 0.0546], ["Ga", 0.1667, 0.1668, 0.0549], ["Ga", 0.3328, 0.4998, 0.0551], ["Ga", 0.5003, 0.8333, 0.055], ["Ga", 0.4986, 0.3323, 0.0547], ["Ga", 0.6669, 0.6664, 0.0555], ["Ga", 0.8333, 0.0005, 0.0547], ["Ga", 0.6665, 0.1654, 0.0545], ["Ga", 0.8322, 0.4995, 0.0545], ["Ga", 0.9985, 0.8325, 0.055], ["Ga", 0.9993, 0.3329, 0.0557], ["N", 0.0, 0.5, 0.0686], ["N", 0.1667, 0.8333, 0.0686], ["N", 0.0, 0.0, 0.0686], ["N", 0.1667, 0.3333, 0.0686], ["N", 0.3333, 0.6667, 0.0686], ["N", 0.3333, 0.1667, 0.0686], ["N", 0.5, 0.5, 0.0686], ["N", 0.6667, 0.8333, 0.0686], ["N", 0.5, 0.0, 0.0686], ["N", 0.6667, 0.3333, 0.0686], ["N", 0.8333, 0.6667, 0.0686], ["N", 0.8333, 0.1667, 0.0686], ["Ga", 0.0, 0.5, 0.1101], ["Ga", 0.1667, 0.8333, 0.1101], ["Ga", 0.0, 0.0, 0.1101], ["Ga", 0.1667, 0.3333, 0.1101], ["Ga", 0.3333, 0.6667, 0.1101], ["Ga", 0.3333, 0.1667, 0.1101], ["Ga", 0.5, 0.5, 0.1101], ["Ga", 0.6667, 0.8333, 0.1101], ["Ga", 0.5, 0.0, 0.1101], ["Ga", 0.6667, 0.3333, 0.1101], ["Ga", 0.8333, 0.6667, 0.1101], ["Ga", 0.8333, 0.1667, 0.1101], ["N", 0.1667, 0.6667, 0.1237], ["N", 0.3333, 1.0, 0.1237], ["N", 0.1667, 0.1667, 0.1237], ["N", 0.3333, 0.5, 0.1237], ["N", 0.5, 0.8333, 0.1237], ["N", 0.5, 0.3333, 0.1237], ["N", 0.6667, 0.6667, 0.1237], ["N", 0.8333, 1.0, 0.1237], ["N", 0.6667, 0.1667, 0.1237], ["N", 0.8333, 0.5, 0.1237], ["N", 0.0, 0.8333, 0.1237], ["N", 1.0, 0.3333, 0.1237], ["Ga", 0.1667, 0.6667, 0.1652], ["Ga", 0.3333, 1.0, 0.1652], ["Ga", 0.1667, 0.1667, 0.1652], ["Ga", 0.3333, 0.5, 0.1652], ["Ga", 0.5, 0.8333, 0.1652], ["Ga", 0.5, 0.3333, 0.1652], ["Ga", 0.6667, 0.6667, 0.1652], ["Ga", 0.8333, 1.0, 0.1652], ["Ga", 0.6667, 0.1667, 0.1652], ["Ga", 0.8333, 0.5, 0.1652], ["Ga", 0.0, 0.8333, 0.1652], ["Ga", 1.0, 0.3333, 0.1652], ["N", 0.0, 0.5, 0.1787], ["N", 0.1667, 0.8333, 0.1787], ["N", 0.0, 0.0, 0.1787], ["N", 0.1667, 0.3333, 0.1787], ["N", 0.3333, 0.6667, 0.1787], ["N", 0.3333, 0.1667, 0.1787], ["N", 0.5, 0.5, 0.1787], ["N", 0.6667, 0.8333, 0.1787], ["N", 0.5, 0.0, 0.1787], ["N", 0.6667, 0.3333, 0.1787], ["N", 0.8333, 0.6667, 0.1787], ["N", 0.8333, 0.1667, 0.1787], ["Ga", 0.0, 0.5, 0.2202], ["Ga", 0.1667, 0.8333, 0.2202], ["Ga", 0.0, 0.0, 0.2202], ["Ga", 0.1667, 0.3333, 0.2202], ["Ga", 0.3333, 0.6667, 0.2202], ["Ga", 0.3333, 0.1667, 0.2202], ["Ga", 0.5, 0.5, 0.2202], ["Ga", 0.6667, 0.8333, 0.2202], ["Ga", 0.5, 0.0, 0.2202], ["Ga", 0.6667, 0.3333, 0.2202], ["Ga", 0.8333, 0.6667, 0.2202], ["Ga", 0.8333, 0.1667, 0.2202], ["N", 0.1667, 0.6667, 0.2338], ["N", 0.3333, 1.0, 0.2338], ["N", 0.1667, 0.1667, 0.2338], ["N", 0.3333, 0.5, 0.2338], ["N", 0.5, 0.8333, 0.2338], ["N", 0.5, 0.3333, 0.2338], ["N", 0.6667, 0.6667, 0.2338], ["N", 0.8333, 1.0, 0.2338], ["N", 0.6667, 0.1667, 0.2338], ["N", 0.8333, 0.5, 0.2338], ["N", 0.0, 0.8333, 0.2338], ["N", 1.0, 0.3333, 0.2338], ["H", 0.3333, 1.0, 0.2554], ["H", 0.1667, 0.1667, 0.2554], ["H", 0.3333, 0.5, 0.2554], ["H", 0.5, 0.8333, 0.2554], ["H", 0.6667, 0.6667, 0.2554], ["H", 0.6667, 0.1667, 0.2554], ["H", 0.8333, 0.5, 0.2554], ["H", 0.0, 0.8333, 0.2554], ["H", 1.0, 0.3333, 0.2554], ["Si", 0.8466, 0.4817, 0.88], ["Mg", 0.9514, 0.1013, 0.7288], ["O", 0.4525, 0.1906, 0.8447], ["Si", 0.2562, 0.5154, 0.6535], ["O", 0.5455, 0.6524, 0.7192], ["O", 0.5002, 0.9715, 0.7255], ["Mg", 0.4875, 0.8137, 0.8395], ["Si", 0.3017, 0.1043, 0.7736], ["O", 0.7634, 0.9081, 0.7362], ["O", 0.5098, 0.5336, 0.963], ["O", 0.9428, 0.396, 0.7138], ["O", 0.4074, 0.652, 0.8143], ["O", 0.8479, 0.66, 0.632], ["Si", 0.65, 0.7476, 0.7442], ["Si", 0.7255, 0.1475, 0.8782], ["O", 0.1189, 0.9356, 0.916], ["Mg", 0.6644, 0.4278, 0.698], ["Si", 0.1431, 0.9788, 0.95], ["O", 0.3428, 0.1763, 0.9028], ["O", 0.5144, 0.966, 0.9594], ["O", 0.4614, 0.3807, 0.7039], ["Mg", 0.4705, 0.2392, 0.9355], ["Si", 0.5009, 0.5368, 0.6938], ["O", 0.7975, 0.1827, 0.7449], ["O", 0.3245, 0.6932, 0.9636], ["O", 0.8374, 0.4007, 0.7936], ["O", 0.3488, 0.5113, 0.7666], ["O", 0.9356, 0.512, 0.8516], ["O", 0.9602, 0.4544, 0.9619], ["O", 0.6142, 0.6445, 0.9138], ["O", 0.558, 0.7754, 0.7678], ["O", 0.9268, 0.5577, 0.9094], ["O", 0.3331, 0.6488, 0.6329], ["O", 0.5432, 0.991, 0.6298], ["Mg", 0.0962, 0.7299, 0.9229], ["O", 0.2738, 0.952, 0.7654], ["Mg", 0.2662, 0.2213, 0.7111], ["O", 0.3736, 0.5238, 0.6749], ["O", 0.9211, 0.7586, 0.7277], ["O", 0.3224, 0.5482, 0.9114], ["Si", 0.0644, 0.4956, 0.8399], ["O", 0.6686, 0.2236, 0.6999], ["Mg", 0.7798, 0.7564, 0.6583], ["O", 0.6968, 0.8662, 0.6358], ["Si", 0.8886, 0.741, 0.761], ["O", 0.5187, 0.8071, 0.9221], ["O", 0.7177, 0.6588, 0.7607], ["Si", 0.0024, 0.3381, 0.9493], ["Mg", 0.2553, 0.8243, 0.7982], ["O", 0.1251, 0.8305, 0.9623], ["O", 0.8555, 0.5262, 0.6781], ["O", 0.1347, 0.3307, 0.728], ["O", 0.216, 0.898, 0.6363], ["O", 0.7844, 0.6353, 0.9591], ["Si", 0.2145, 0.0361, 0.8891], ["O", 0.5928, 0.4445, 0.8134], ["O", 0.0194, 0.1564, 0.7719], ["Mg", 0.9902, 0.2957, 0.6592], ["Mg", 0.6704, 0.4057, 0.7792], ["Mg", 0.9039, 0.2565, 0.7871], ["O", 0.8193, 0.1303, 0.8522], ["O", 0.9449, 0.0445, 0.8213], ["Mg", 0.3177, 0.2805, 0.8698], ["O", 0.1397, 0.349, 0.9635], ["O", 0.293, 0.8231, 0.9203], ["Si", 0.6148, 0.5082, 0.8933], ["Si", 0.5511, 0.0535, 0.6959], ["O", 0.043, 0.3847, 0.9162], ["Si", 0.0453, 0.0454, 0.6652], ["Mg", 0.0601, 0.6115, 0.6911], ["Si", 0.6763, 0.0014, 0.6453], ["O", 0.6155, 0.4128, 0.918], ["O", 0.6862, 0.3832, 0.6336], ["O", 0.9411, 0.8806, 0.7794], ["Mg", 0.2205, 0.322, 0.7656], ["O", 0.7606, 0.31, 0.8823], ["Si", 0.7798, 0.0171, 0.8251], ["O", 0.6316, 0.296, 0.962], ["Mg", 0.786, 0.4564, 0.9418], ["Si", 0.3969, 0.6584, 0.7802], ["Si", 0.1767, 0.4517, 0.8942], ["Si", 0.4217, 0.0329, 0.8524], ["Si", 0.7837, 0.2977, 0.7265], ["O", 0.3034, 0.213, 0.7511], ["O", 0.2129, 0.0945, 0.671], ["O", 0.0002, 0.146, 0.681], ["O", 0.6901, 0.8149, 0.9613], ["Si", 0.4567, 0.2949, 0.8191], ["O", 0.5617, 0.0512, 0.8679], ["O", 0.9578, 0.4873, 0.6311], ["O", 0.4863, 0.6958, 0.8692], ["O", 0.4223, 0.0463, 0.6773], ["O", 0.0362, 0.3509, 0.826], ["Si", 0.314, 0.0441, 0.6533], ["O", 0.1653, 0.5468, 0.8681], ["O", 0.6758, 0.8629, 0.8326], ["Mg", 0.2927, 0.8213, 0.7348], ["O", 0.0894, 0.0308, 0.7215], ["O", 0.7508, 0.5548, 0.874], ["Si", 0.4, 0.8208, 0.9417], ["O", 0.135, 0.0819, 0.8674], ["O", 0.6442, 0.5884, 0.6763], ["O", 0.3939, 0.1703, 0.6309], ["O", 0.8641, 0.1841, 0.9596], ["O", 0.0474, 0.453, 0.7652], ["O", 0.1224, 0.4932, 0.6708], ["O", 0.0069, 0.0228, 0.6325], ["O", 0.0195, 0.0012, 0.9616], ["Si", 0.0205, 0.0374, 0.792], ["O", 0.3356, 0.33, 0.8272], ["Si", 0.8348, 0.5113, 0.6444], ["Mg", 0.4768, 0.5449, 0.8357], ["O", 0.9592, 0.8826, 0.6786], ["O", 0.819, 0.1498, 0.6353], ["Si", 0.0965, 0.4538, 0.7313], ["O", 0.2819, 0.9559, 0.8717], ["O", 0.6451, 0.9983, 0.6788], ["O", 0.3942, 0.9227, 0.8271], ["O", 0.7433, 0.0736, 0.7967], ["O", 0.174, 0.3245, 0.8786], ["O", 0.755, 0.0892, 0.9058], ["Si", 0.044, 0.8795, 0.7087], ["Mg", 0.6518, 0.9892, 0.7577], ["Mg", 0.7031, 0.9957, 0.9401], ["O", 0.4519, 0.2032, 0.7905], ["O", 0.9645, 0.6576, 0.7734], ["O", 0.3158, 0.7401, 0.7711], ["O", 0.1802, 0.0761, 0.7978], ["O", 0.4839, 0.4615, 0.8737], ["O", 0.2967, 0.1116, 0.9602], ["Mg", 0.042, 0.1905, 0.8522], ["O", 0.7232, 0.3939, 0.7389], ["O", 0.1789, 0.3652, 0.6345], ["Si", 0.4752, 0.6726, 0.9018], ["Si", 0.6521, 0.6578, 0.9503], ["Si", 0.9858, 0.5318, 0.7859], ["O", 0.1509, 0.8239, 0.7028], ["O", 0.1022, 0.6081, 0.8119], ["O", 0.1841, 0.6135, 0.722]]}, "definitions": "The barrier for holes is the channel's valence edge less the insulator's, and that for electrons is the insulator's conduction edge less the channel's. By our own rule, the glass's valence edge passes over one filled level for every 20 anions, which in oxides usually puts it 0.2 to 0.7 eV under the highest, and with nitrogen can put it further. Its conduction edge passes over up to as many empty levels that are spread over fewer than ten atoms.", "run_times": ["r²SCAN and HSE06 on the channel's crystal (4 atoms): 11 s on 16 vCPUs (Intel Xeon).", "melt, quench and vibrations of the glass with PET-MAD, 6 runs (117 atoms): 1,470 to 2,475 s each on 4 vCPUs (AMD EPYC, Intel Xeon).", "r²SCAN relaxation of the glass in the DFT code, 6 runs (117 atoms): 83 to 596 s each on 16 vCPUs (AMD EPYC, Intel Xeon).", "levels of the glass in the DFT code, once with HSE06 and twice with dielectric-dependent PBE0, 6 runs (117 atoms): 192 to 571 s each on 16 vCPUs (AMD EPYC, Intel Xeon).", "melt and quench of the insulator on the channel with PET-MAD, 10 runs (307 atoms): 1,361 to 2,527 s each on 16 vCPUs (AMD EPYC, Intel Xeon).", "r²SCAN relaxation of the stack in the DFT code, 10 runs (397 atoms): 345 to 885 s each on 16 vCPUs (AMD EPYC, Intel Xeon)."]}